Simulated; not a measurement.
{"formula": "KGeClF2", "space_group": "P2_1/m", "property": "spin–orbit splittings at the band edges", "method": {"name": "r²SCAN with spin–orbit coupling", "program": "dft", "known_error": "In our tests on 11 semiconductors with no atom heavier than tellurium, r²SCAN's split-off energies were typically 5% under the measured ones (in Carrier and Wei, arXiv:cond-mat/0403409), while its gaps are usually too narrow, and its spin splittings have had only one test against measurement (Sakano et al., arXiv:1205.3005)."}, "notes": ["The bands, and so the gap, were made self-consistent with spin–orbit coupling, with no atom moved.", "The crystal has an inversion, which with time reversal keeps every level twofold, so no band's spins are split.", "Coordinates of k are in the reciprocal axes of the conventional cell.", "The remaining notes are on the crystal's structure and ground state.", "The gap of a halide in r²SCAN is typically 25 to 35% too narrow, by our tests."], "values": {"r²SCAN_gap_without_the_coupling_eV": 4.08, "r²SCAN_gap_with_the_coupling_eV": 4.07, "valence_top_at": "zone-boundary point k = (0.5, 0, 0)", "conduction_bottom_at": "zone-boundary point k = (0.5, 0, −0.5)", "valence_spin_splitting_meV": 0, "valence_spin_splitting_coefficient_α_eV_Å": 0, "conduction_spin_splitting_meV": 0, "conduction_spin_splitting_coefficient_α_eV_Å": 0}, "structure": {"cell": {"a": 5.576, "b": 5.947, "c": 7.037, "beta": 107.2}, "sites": [["K", "2e", 0.1196, 0.25, 0.3229], ["Ge", "2e", 0.3737, 0.25, 0.8673], ["Cl", "2e", 0.7887, 0.25, 0.8327], ["F", "4f", 0.2653, 0.0317, 0.6784]], "relaxed_in": "r²SCAN", "starting_structure": "a calculated one, made by putting other elements into a structure from the Materials Project or the Crystallography Open Database and relaxing it with the learned potential PET-OMat"}, "ground_state": {"method": "r²SCAN", "program": "dft", "energy_above_hull_meV_per_atom": 52, "magnetic_order": "none"}, "notes_on_the_results": {"notes": ["Without the coupling, neither edge is a threefold level that lies clear of the other bands, so no split-off energy is given."]}, "run_times": {"this_property": ["r²SCAN+SOC single point with band energies (10 atoms, 48 k-points, with a search for the band edges over many further k-points): 6 s on 16 vCPUs (AMD EPYC)."]}}